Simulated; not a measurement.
{"formula": "OsSb2", "space_group": "Pnnm", "property": "relaxed structure and ground state", "method": {"name": "optB86b-vdW", "program": "VASP 6.6.1", "in_general": "The crystal is relaxed with density functional theory in VASP, a plane-wave PAW code, using optB86b-vdW, a nonlocal van der Waals functional, with spin. DFT starts from a learned potential's guess (PET-MAD or PET-OMat) where that lies near the starting structure, and from the starting structure too where the guess goes far. A few collinear magnetic orders are tried wherever a moment survives, and the relaxation keeps the starting symmetry unless such an order lowers it. All this is at 0 K, for perfectly ordered crystals, without zero-point energy, spin–orbit coupling or a Hubbard U. VASP gives the energies, forces and stresses, and our own optimiser moves the atoms and the cell, with the stress corrected for the finite cutoff."}, "structure": {"cell": {"a": 5.989, "b": 6.736, "c": 3.235}, "sites": [["Os", "2a", 0, 0, 0], ["Sb", "4g", 0.1813, 0.358, 0]], "relaxed_in": "optB86b-vdW", "starting_structure": "a measured one from the Crystallography Open Database", "before_relaxation": {"space_group": "Pnnm", "cell": {"a": 5.938, "b": 6.696, "c": 3.204}, "sites": [["Os", "2a", 0, 0, 0], ["Sb", "4g", 0.1804, 0.3589, 0]]}}, "values": {"volume_Å3_per_atom": 21.75, "density_g_per_cm3": 11.04, "formation_energy_eV_per_atom": 0.019, "band_gap_eV": 0.36, "least_direct_gap_eV": 0.77, "magnetic_order": "none"}, "measured": ["Measured at 298 K: a = 5.938 Å, b = 6.696 Å and c = 3.204 Å (Bugaris et al., Inorganic Chemistry, 2014; COD 4340967). The relaxed volume is 2.4% larger. In the measured cell, the relaxed fractional coordinates put every atom within 0.01 Å of its measured place."], "notes_on_the_results": {"notes": ["Relaxed OsSb₂: space group Pnnm, 6 atoms in the primitive cell, 21.75 Å³ per atom, 11.04 g/cm³", "Neighbours: Os has 6 Sb (2 at 2.64 and 4 at 2.68 Å) and 2 Os at 3.23 Å. Sb has 3 Os (1 at 2.64 and 2 at 2.68 Å) and 1 Sb at 2.89 Å.", "Formation energy: 0.019 eV per atom, from hcp Os (space group P6_3/mmc) and rhombohedral Sb (space group R-3m).", "Magnetism: no moments survive from a start with parallel spins.", "Band gap (optB86b-vdW): 0.36 eV, indirect, from the zone-boundary point k = (0.5, 0.5, 0.5) to a point near k = (0, 0, 0.25). The least direct gap is 0.77 eV, at a point near k = (0, 0.23, 0.26). Here k is in the reciprocal axes of the conventional cell."]}, "run_times": {"this_calculation": ["VASP, optB86b-vdW single point, 3 runs (6 atoms): from 38 s (32 k-points, spin-polarised, light settings) to 66 s (192 k-points) on 16 vCPUs (AMD EPYC), summing to 2.8 min.", "The learned potential PET-OMat, finite-difference Hessian to precondition DFT's relaxation (6 atoms): 5 s on 4 vCPUs (AMD EPYC).", "VASP, optB86b-vdW relaxation (6 atoms, 72 k-points, 4 steps): 1.8 min on 16 vCPUs (Intel Xeon).", "VASP, optB86b-vdW single point with band energies (6 atoms, 160 k-points, bands at 206 k-points): 1.8 min on 16 vCPUs (AMD EPYC).", "Together these used 1.7 vCPU-hours."]}}